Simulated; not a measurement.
{"formula": "SrCo2GaN", "space_group": "Cmcm", "property": "magnetocrystalline anisotropy and orbital moments", "method": {"name": "r²SCAN with spin–orbit coupling, in the projected form, by second variation, summed by tetrahedra, without the spins' canting", "program": "dft", "known_error": "On 20 ferromagnetic metals in our tests, given their measured structures and orders, it had the measured easy direction for 16 and the anisotropy constant within a factor of two for 10, but another order can reverse its sign. r²SCAN has no unique form for spins that can tilt. On 60 random magnets with small cells, in the DFT code but with smearing, older PAW data and coarser k-meshes, the spin–orbit part in its multicollinear form, which we trust less, differed from the projected form's by a median of 21%, and had the other sign for 6."}, "notes": ["The anisotropy is for 0 K, and includes the dipolar energy. We haven't tested the orbital moments against measurements.", "The remaining notes are on the crystal's structure and ground state.", "r²SCAN can give a metal moments that are too large, or that the real one lacks, and can choose the wrong order.", "r²SCAN puts the magnetic metals Cr, Fe and Co too low in energy beside many of their compounds, so this crystal's energy above the hull may be too high."], "values": {"anisotropy_constant_MJ_per_m3": 0.6, "anisotropy_energy_meV_per_magnetic_atom": 0.14, "easy_axis": "a", "hard_axis": "b", "direction_is_clear_of_the_k_point_error": true, "orbital_moments_μB": {"spins along a": {"Co": 0.075, "Ga": -0.002}, "spins along c": {"Co": 0.076, "Ga": -0.004}}}, "structure": {"cell": {"a": 4.008, "b": 10.888, "c": 6.845}, "sites": [["Sr", "4c", 0, 0.4487, 0.25], ["Co", "8f", 0, 0.1567, 0.0669], ["Ga", "4c", 0, 0.7294, 0.25], ["N", "4a", 0, 0, 0]], "relaxed_in": "r²SCAN", "starting_structure": "a calculated one from the Alexandria database"}, "ground_state": {"method": "r²SCAN", "program": "dft", "energy_above_hull_meV_per_atom": 105, "magnetic_order": "antiferromagnetic"}, "notes_on_the_results": {"notes": ["In the calculated order, spins are parallel out to 3.00 Å, and opposed in all of the Co–Co pairs at 3.53 Å and in none at 4.01 Å. The real crystal's pattern can be another.", "Spin–orbit coupling is added to the collinear state by second variation. In r²SCAN the spin moments within atomic spheres are Co ±1.37, Ga ±0.07 μB.", "The easiest direction is a. Spins along c cost 0.139 meV per magnetic atom more, and along b, the hardest, 0.187. The barrier between the first two is K = 0.60 MJ/m³, to within about 0.04 from the k-points and how they are summed.", "In meV per magnetic atom, the energy along c less that along a is made of +0.144 from spin–orbit coupling in second variation with smearing, −0.001 from removing the smearing and −0.004 from the dipolar fields between the atoms (without a sample's shape). Half the change in each element's spin–orbit energy is Sr +0.009, Co +0.151, Ga −0.017, N −0.001. That splits what two elements cause together equally between them, and would add up to the first part if second order were exact.", "Orbital moments are means over a site's atoms, projected on orthogonalised (Löwdin) atomic orbitals, in second variation, and positive where parallel to the atom's spin.", "The dipolar part is summed over the spin density of the run without spin–orbit coupling. It leaves out each atom's field on itself, taking an atom to be all the points that lie nearest to it. With touching spheres as the atoms, it would be −0.003 meV per magnetic atom, in place of −0.004.", "In its projected form, r²SCAN sees the spin density only along the direction that is being tested, so a tilt of the spins away from that direction has no exchange field. Symmetry lets the spins cant when they lie along some of these directions. The projected form leaves out the energy of that canting, which can exceed the whole anisotropy, and reverse its sign.", "The finest k-mesh has 1,296 points. The directions' energies are summed on it by tetrahedra, which have no smearing but converge more slowly with the k-mesh. The density, the spin and orbital moments and the elements' shares have a Gaussian smearing of 0.1 eV. The PAW data and the cutoff, of 561 eV, are the defaults of the DFT code."]}, "run_times": {"this_property": ["r²SCAN single point (20 atoms, 162 k-points, spin-polarised): 62 s on 8 vCPUs (Intel Xeon).", "NumPy and SciPy, dipolar sum over the spin density: 14 s on 8 vCPUs (Intel Xeon).", "r²SCAN single point with force-theorem magnetic anisotropy, continued from the converged state (20 atoms, 162 k-points, 1,296-point k-mesh for the non-self-consistent bands, spin-polarised): 15 min on 8 vCPUs (Intel Xeon).", "Together these used 2.2 vCPU-hours."]}}